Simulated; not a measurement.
{"formula": "Au2BiSb", "space_group": "Pmmn", "property": "Mössbauer parameters", "of": {"nucleus": "197Au"}, "method": {"name": "r²SCAN+rVV10", "program": "dft", "known_error": "Those of linear gold(I) were 11 to 38% too small, and those of square-planar gold(III) up to 1.9 mm/s off, most of all where the measured one is near zero."}, "notes": ["Spin–orbit coupling is left out, which can move the gradients at and beside Au, Bi and Sb. In our tests it moved some heavy elements' by next to nothing, and Bi's in Bi₂Se₃ by over half."], "structure": {"origin_choice": 2, "cell": {"a": 4.481, "b": 5.564, "c": 7.772}, "sites": [["Au", "4e", 0.25, 0.5007, 0.2331], ["Bi", "2a", 0.25, 0.25, 0.5802], ["Sb", "2b", 0.25, 0.75, 0.9095]], "relaxed_in": "r²SCAN+rVV10", "starting_structure": "a calculated one from the Alexandria database"}, "values": {"sites": {"Au": {"isomer_shift_mm_per_s": null, "quadrupole_splitting_mm_per_s": -1.0, "Vzz_1e21_V_per_m2": -9.28, "asymmetry": 0.26, "Vzz_axis": "along b (towards a neighbouring Au)"}}}, "ground_state": {"method": "r²SCAN+rVV10", "program": "dft", "energy_above_hull_meV_per_atom": 29, "magnetic_order": "none"}, "notes_on_the_results": {"notes": ["The parameters are for atoms at rest. Velocities are for the γ ray of 77.3 keV. The splitting has the sign of eQVzz, for the ground level's tabulated quadrupole moment Q of +547 mb (Stone, IAEA, INDC(NDS)-0833, 2021).", "At Au the isomer shift comes out as +1.57 mm/s.", "By Löwdin's projections in the DFT code, Au's d orbitals hold 9.65 electrons, and dxy + dx²−y² − (dxz + dyz)/2 − dz² is −0.01, with z along the axis of Vzz. These counts move charge from anions to cations, so they compare only between sites with like neighbours, and to about 0.03 electron. A positive imbalance makes Vzz more positive, but uneven p orbitals, which aren't counted, often outweigh it.", "The isomer shift is against a source in Pt, from the density at the nucleus by a straight line that is fitted to the measured shifts of 12 sites. It misses those by nearly a fifth of their range, so the shift isn't given as a value."]}, "run_times": {"this_property": ["r²SCAN+rVV10 single point with electric field gradients (8 atoms, 2,080 k-points): 2.4 min on 4 vCPUs (Intel Xeon).", "r²SCAN+rVV10 single point with electric field gradients on a coarser k-mesh as a check (8 atoms, 980 k-points): 35 s on 4 vCPUs (Intel Xeon).", "r²SCAN+rVV10 single point (8 atoms, 480 k-points): 17 s on 16 vCPUs (AMD EPYC).", "Together these used 16 vCPU-minutes."]}}